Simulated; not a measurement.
{"formula": "TlFe2Br6Cl2", "space_group": "P-3", "property": "magnetic ground state among collinear orders", "method": {"name": "r²SCAN+U+rVV10 (U = 2.5 eV on Fe)", "program": "dft", "known_error": "On oxides and halides with a U in our tests, it told rightly whether a magnet has a net moment or is an antiferromagnet in 158 of 184, missed measured ordered moments by 0.3 μB on average, and gave an order to 10 of 11 that really have none. Its competing phases and elements may have used any of our builds. Put on one zero, their energies agreed within 0.13 meV per atom in nine of ten, but about one magnetic run in fifty ended in another state."}, "notes": ["The moments are spins alone, and a site's is that within a sphere whose radius is about 0.4 of its atom's shortest bond.", "The values with spin–orbit coupling rest on a further run, with no atom moved and the spins started along c. All the others leave it out.", "In our tests on five chlorides and bromides, the gap in r²SCAN with a U was up to 1.5 eV too narrow."], "caution": "Some of these results are doubtful; see the notes after them.", "values": {"magnetic_order": "ferromagnetic", "kind_of_order_is_decided_in_this_method": true, "net_moment_μB_per_formula_unit": 9.0, "magnetisation_T": 0.28, "site_moments_μB": {"Tl": -0.2, "Fe": 3.77, "Br": 0.06, "Cl": 0.19}, "with_spin_orbit": {"sizes_of_spin_moments_μB": {"Tl": 0.2, "Fe": 3.76, "Cl": 0.19}, "net_spin_moment_μB_per_formula_unit": 9.0}, "without_it_on_the_same_k_points": {"sizes_of_spin_moments_μB": {"Tl": 0.2, "Fe": 3.77, "Cl": 0.19}, "net_spin_moment_μB_per_formula_unit": 9.0}, "list_of_orders": [{"order": "parallel spins", "energy_meV_per_magnetic_atom": 0}, {"order": "spins opposed in all of the Fe–Fe pairs at 5.85 Å and none at 6.42 Å", "energy_meV_per_magnetic_atom": 2.3}, {"order": "spins opposed in 1/6 of the Fe–Fe pairs at 5.85 Å and 1/3 at 6.42 Å", "energy_meV_per_magnetic_atom": 25}, {"order": "spins opposed in 2/3 of the Fe–Fe pairs at 5.85 Å and 2/3 at 6.42 Å", "energy_meV_per_magnetic_atom": 53}]}, "structure": {"cell": {"a": 6.777, "c": 9.433}, "sites": [["Tl", "1a", 0, 0, 0], ["Fe", "2d", "1/3", "2/3", 0.2698], ["Br", "6g", -0.0064, 0.3477, 0.1832], ["Cl", "2d", "1/3", "2/3", 0.4968]], "relaxed_in": "r²SCAN+U+rVV10 (U = 2.5 eV on Fe)", "starting_structure": "a calculated one from the Alexandria database"}, "ground_state": {"method": "r²SCAN+U+rVV10", "program": "dft", "energy_above_hull_meV_per_atom": 107}, "notes_on_the_results": {"notes": ["By their coarse meshes of k-points, the list's energies can be several meV off.", "This is the lowest state found from ten collinear starts. The list's distances and energies, per Fe, are from rougher runs with fewer k-points, on the structure relaxed from parallel spins. With the full k-points, and relaxed only where that promised a gain, the best other state lies 2.3 meV per Fe higher. The list leaves out further states, from +55 up.", "The electrons with a U may settle in several states, and this is the lowest that a search found in this cell."]}}